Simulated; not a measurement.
{"formula": "RbBaZnF6", "space_group": "Imma", "property": "Bader charges", "method": {"name": "r²SCAN, with Bader's analysis of the density", "program": "our DFT code", "known_error": "In our tests on over 100 crystals, our DFT code's and VASP's mean charges of an element differed by 0.01 e in the median, and by about 0.3 e at most, in perchlorates, where our DFT code's match a calculation with all the electrons."}, "notes": ["Sites are numbered by element in the order of the structure's list, and are given only where an element's atoms differ by 0.05 e or more.", "A Bader charge is not an oxidation state: in a salt it's usually smaller, and in an alloy it also counts how the atoms share the space.", "Our own script averages the atoms' charges, and gives any maximum of the density on a bond between two like atoms of a non-metal or metalloid to those atoms.", "The remaining notes are on the crystal's structure and ground state.", "By the formula's charges, its anions' p bands have holes, which r²SCAN tends to spread too far. A real crystal would probably trap those, on single anions or between two, and so have a wider gap.", "r²SCAN can choose the wrong magnetic order, or give one to a crystal that really has none."], "structure": {"cell": {"a": 7.884, "b": 8.306, "c": 9.921}, "sites": [["Rb", "4e", 0, 0.25, 0.5833], ["Ba", "4a", 0, 0, 0], ["Zn", "4c", 0.25, 0.25, 0.25], ["F", "4e", 0, 0.25, 0.1769], ["F", "4e", 0, 0.25, 0.8555], ["F", "16j", 0.2041, 0.0907, 0.3783]], "relaxed_in": "r²SCAN", "starting_structure": "a calculated one from the Alexandria database"}, "values": {"mean_charges_e": {"Rb": 0.93, "Ba": 1.73, "Zn": 1.72, "F": -0.73}, "charges_of_unlike_sites_e": {"F1": -0.82, "F2": -0.86, "F3": -0.68}, "mean_basin_volumes_Å3": {"Rb": 28.0, "Ba": 24.5, "Zn": 7.4, "F": 16.5}}, "ground_state": {"method": "r²SCAN", "program": "our DFT code", "energy_above_hull_meV_per_atom": 36, "magnetic_order": "antiferromagnetic"}, "notes_on_the_results": {"notes": ["The basins leave out 2% of the cell, where the density is under 0.001 electrons per bohr³."]}, "run_times": {"this_property": ["Our DFT code, r²SCAN single point with Bader charges (18 atoms, 5×5×5 k-mesh, spin-polarised): 51 s on 16 vCPUs (Intel Xeon)."]}}